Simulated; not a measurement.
{"formula": "RhIr2Cu", "space_group": "P4mm", "property": "optical response and colour of a metal", "method": {"name": "r²SCAN", "program": "dft", "known_error": "In our tests on 21 metals, its reflectance near 633 nm missed the measured one by 4 percentage points in the median, but by 19 to 28 in copper, TiN and AuAl₂, and in an earlier test by 38 in VN."}, "notes": ["The spectrum is that of independent particles, without local fields or spin–orbit coupling. The free electrons' damping isn't calculated, but taken as 0.1 eV. The transitions between bands are smeared by 0.1 eV, and their lifetimes, which would smooth peaks and dips, are left out.", "A reflectance is a flat surface's at normal incidence, and the colour is that of its mirror reflection in daylight. They and ε are means over polarisations. The film is free-standing and has that mean ε, and the sunlight is AM1.5G. The sphere is far smaller than the wavelength, and a value for a range is a mean over photon energy.", "r²SCAN puts the filled d bands of Cu too high, so any transitions from them begin too low, in a true metal by some tenths of an eV.", "The lowest plasmon is taken as the first energy at which ε₁ rises through zero with an ε₂ under 2, or under 5 if that zero is sharp."], "structure": {"cell": {"a": 2.715, "c": 7.318}, "sites": [["Rh", "1a", 0, 0, 0], ["Ir", "1a", 0, 0, 0.4914], ["Ir", "1b", 0.5, 0.5, 0.7446], ["Cu", "1b", 0.5, 0.5, 0.2448]], "relaxed_in": "r²SCAN", "starting_structure": "a calculated one from the Alexandria database"}, "values": {"unscreened_plasma_energy_of_free_electrons_eV": 6.45, "least_unscreened_plasma_energy_over_polarisations_eV": 5.8, "polarisation_of_plasmon_and_onset": "across c", "lowest_plasmon_eV": null, "interband_onset_eV": null, "reflectance_percent": {"450 nm": 72, "550 nm": 76, "633 nm": 76, "650 nm": 77}, "permittivity_at_633_nm": {"ε1": -25, "ε2": 35}, "interband_ε2": {"0.5 eV": 162, "0.75 eV": 110, "1 eV": 103, "1.25 eV": 77, "1.5 eV": 45, "2 eV": 33, "3 eV": 15, "5 eV": 5.6}, "plasmonic_quality_−ε1/ε2_at_633_nm": 0.73, "colour_CIELAB": {"L*": 90, "a*": 0, "b*": 3, "C*": 3}, "sunlight_absorbed_by_an_opaque_piece_percent": 22, "daylight_through_a_10_nm_film_percent": 11, "width_of_hyperbolic_range_eV": 0.0, "absorption_of_a_small_sphere_in_water_um2_per_um3": {"400 to 700 nm": 8.5, "700 to 1350 nm": 1.8}, "mean_interband_ε2_from_800_to_2500_nm": 94}, "ground_state": {"method": "r²SCAN", "program": "dft", "energy_above_hull_meV_per_atom": 52, "magnetic_order": "none"}, "notes_on_the_results": {"notes": ["The free electrons' plasma energy is 6.45 eV (6.8 across c and 5.8 along c). The plasmon is given for light polarised across c, where the crystal conducts best. That polarisation's ε₁ first rises through zero at 8.78 eV, but with an ε₂ of 3.4 that is too damped to count as a plasmon. With such a loss a zero counts only if its width is under a fifth of its energy, and this one's width is more than that energy. That polarisation has no plasmon up to 24 eV.", "For light polarised across c, the ε₂ of the transitions between bands is already over 1 at 0.3 eV, the lowest energy that is looked at, so no onset is given.", "The absorption of a small sphere of it in water has no strong, clear peak between 0.5 and 5 eV, but rises to 80 μm² per μm³ by 5 eV. The sphere's plasmon needs ε₁ near −3.5 and a small ε₂."]}, "run_times": {"this_property": ["r²SCAN single point with independent-particle optics (4 atoms, 1,024 k-points, 70 bands, k·p interpolation between the k-points): 60 s on 4 vCPUs (Intel Xeon)."]}}